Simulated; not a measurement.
{"series": "Loss of Br from M(MeCp)Br3 as a radical, in the gas", "what_changes": "the central atom, M", "about": "These values are gathered from the members' own records, and the series may have further members that aren't given here. A pair of members is compared in the methods that have both. The methods disagree on it if two put it in opposite orders, each by more than any stated margin, and it's otherwise too close to tell if one is within that margin. Signs are counted likewise. A percentage is null where the mean size is within the margin. Agreement between methods doesn't show that they're right.", "quantities": [{"quantity": "the reaction's enthalpy at 298 K, in kJ/mol", "methods_and_checks": ["Single points, in Gaussian bases, on PBE0-D3(BJ) structures, with shared vibrational and spin–orbit terms. CCSD(T) is in a triple-zeta basis, with MP2's correction to quadruple zeta. A member may never have been made. The check that follows covers only the members that are marked as within it. On 30 measured transition metals' bond enthalpies (nearly all to F, Cl or methyl, and none of them to Zr or Hf), ωB97M-V is off by a mean of 18 kJ/mol (4.8%), and passes the marks that were set beforehand."], "members": [{"member": "Ti(MeCp)Br3", "note": "It's within the check. ωB97M-V's reaction energy is 43 kJ/mol below CCSD(T)'s 319 (both electronic), so the main value is unsure.", "ωB97M-V": 256.6, "PBE0-D3(BJ)": 283.6, "r²SCAN-D4": 312.2, "ωB97M(2)": 306.0, "CCSD(T)": 300.0}, {"member": "Zr(MeCp)Br3", "ωB97M-V": 379.7, "PBE0-D3(BJ)": 389.7, "r²SCAN-D4": 394.8, "ωB97M(2)": 394.8, "CCSD(T)": 393.8}, {"member": "Hf(MeCp)Br3", "ωB97M-V": 410.3, "PBE0-D3(BJ)": 415.9, "r²SCAN-D4": 417.5, "ωB97M(2)": 424.0, "CCSD(T)": 422.8}], "agreement": {"margin": 4.0, "all methods": {"on_each_member's_sign": {"agree": 3, "disagree": 0}, "on_each_pair's_order": {"agree": 3, "disagree": 0}}, "PBE0-D3(BJ) against ωB97M-V": {"on_each_member's_sign": {"agree": 3, "disagree": 0}, "on_each_pair's_order": {"agree": 3, "disagree": 0}, "mean_difference": 14.2, "mean_absolute_difference_as_percent_of_the_mean_size": 4.1, "mean_absolute_difference_in_changes_between_members_as_percent_of_their_mean_size": 13.9}, "r²SCAN-D4 against ωB97M-V": {"on_each_member's_sign": {"agree": 3, "disagree": 0}, "on_each_pair's_order": {"agree": 3, "disagree": 0}, "mean_difference": 26.0, "mean_absolute_difference_as_percent_of_the_mean_size": 7.4, "mean_absolute_difference_in_changes_between_members_as_percent_of_their_mean_size": 31.5}, "ωB97M(2) against ωB97M-V": {"on_each_member's_sign": {"agree": 3, "disagree": 0}, "on_each_pair's_order": {"agree": 3, "disagree": 0}, "mean_difference": 26.1, "mean_absolute_difference_as_percent_of_the_mean_size": 7.5, "mean_absolute_difference_in_changes_between_members_as_percent_of_their_mean_size": 23.2}, "CCSD(T) against ωB97M-V": {"on_each_member's_sign": {"agree": 3, "disagree": 0}, "on_each_pair's_order": {"agree": 3, "disagree": 0}, "mean_difference": 23.3, "mean_absolute_difference_as_percent_of_the_mean_size": 6.7, "mean_absolute_difference_in_changes_between_members_as_percent_of_their_mean_size": 20.1}}}, {"quantity": "the length of the bond that breaks, in Å", "methods_and_checks": ["Relaxed in PBE0-D3(BJ), in the DFT code. On 33 measured gas-phase bond lengths, PBE0-D3(BJ) is off by a mean of 0.009 Å (0.5%), and passes the marks that were set beforehand."], "members": [{"member": "Ti(MeCp)Br3", "PBE0-D3(BJ)": 2.373}, {"member": "Zr(MeCp)Br3", "PBE0-D3(BJ)": 2.511}, {"member": "Hf(MeCp)Br3", "PBE0-D3(BJ)": 2.494}]}]}